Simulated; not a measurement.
{"formula": "Ta11Ru", "space_group": "Immm", "property": "Mössbauer parameters", "of": {"nucleus": "99Ru"}, "method": {"name": "r²SCAN", "program": "dft", "known_error": "In our tests its isomer shifts missed 11 measured ones by 0.06 mm/s on average, of a range of 1.9."}, "notes": ["The parameters are for atoms at rest. Velocities are for the γ ray of 89.4 keV. The coupling is eQVzz, for the excited level's tabulated quadrupole moment Q of +231 mb (Stone, IAEA, INDC(NDS)-0833, 2021).", "The isomer shift is against Ru metal, from the density at the nucleus by a straight line that is fitted to the measured shifts of 11 sites. Four of those are complex ions, which we calculated in salts of our own choice. We haven't compared this nucleus's calculated couplings with measured ones.", "Spin–orbit coupling is left out, which can move the gradients at and beside Ta. In our tests it moved some heavy elements' by next to nothing, and Bi's in Bi₂Se₃ by over half."], "caution": "Some of these results are doubtful; see the notes after them.", "structure": {"cell": {"a": 4.637, "b": 6.578, "c": 13.833}, "sites": [["Ta", "2a", 0, 0, 0], ["Ta", "4h", 0, 0.2419, 0.5], ["Ta", "4i", 0, 0, 0.3296], ["Ta", "4j", 0.5, 0, 0.1642], ["Ta", "8l", 0, 0.254, 0.1635], ["Ru", "2d", 0.5, 0, 0.5]], "relaxed_in": "r²SCAN", "starting_structure": "a guess, made by putting other elements into another crystal's structure, and relaxing or resizing it with learned potentials"}, "values": {"sites": {"Ru": {"isomer_shift_mm_per_s": -0.01, "quadrupole_coupling_mm_per_s": -0.05, "Vzz_1e21_V_per_m2": -0.61, "asymmetry": 0.53, "Vzz_axis": "along b"}}}, "ground_state": {"method": "r²SCAN", "program": "dft", "energy_above_hull_meV_per_atom": 17, "magnetic_order": "none"}, "notes_on_the_results": {"notes": ["At Ru, a coarser mesh of k-points changes the quadrupole coupling by 0.01 mm/s.", "By Löwdin's projections, Ru's d orbitals hold 7.26 electrons, and dxy + dx²−y² − (dxz + dyz)/2 − dz² is +0.01, with z along the axis of Vzz. These counts move charge from anions to cations, so they compare only between sites with like neighbours, and to about 0.03 electron. A positive imbalance makes Vzz more positive, but uneven p orbitals, which aren't counted, often outweigh it."]}, "run_times": {"this_property": ["r²SCAN single point with electric field gradients, 2 runs (12 atoms): 9 s (960 k-points) and 9 s (432 k-points) on 16 vCPUs (AMD EPYC).", "r²SCAN single point (12 atoms, 432 k-points): 17 s on 16 vCPUs (Intel Xeon).", "Together these used 9.3 vCPU-minutes."]}}